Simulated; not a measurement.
{"material": "Zr₃Ga₂ on c-BN(001)", "family": "contacts to nitride semiconductors", "design": {"semiconductor": "c-BN", "face": "(001)", "contact": "Zr3Ga2"}, "name": "Zr₃Ga₂ on c-BN(001)", "semiconductor": "c-BN", "semiconductor_face": "(001)", "contact": "Zr3Ga2", "contact_structure": "relaxed from COD 1522710", "contact_space_group": "P4/mbm", "spin": "none, so any magnetic order is left out", "terminating_element": null, "segregated_element": null, "method": "Periodic cells of alternating semiconductor and contact, each with two interfaces and its own orientation of the contact, which takes the strain. The learned potential PET-MAD chose each cell's endings and arrangement. Our DFT code then relaxed all but the semiconductor's middle in r²SCAN (PAW, 480 eV). A barrier joins r²SCAN's Fermi level to the bulk's HSE06 band edges through the electrostatic potential in that middle, with spin–orbit coupling in the valence edge. It and the interface energy are means of the cell's two interfaces. The interface energy is against the bulk semiconductor and the strained contact, whose strain energy is the learned potential's, at the chemical potentials given, which are in the middle of any range that is left free, and against the pure element for any added atoms. That with no reservoir has each cell at the potentials that favour it least, of those that the two crystals allow. A relaxation has settled once its forces are under 0.12 eV/Å and the next step promises under 0.03 eV, or once they are under 0.35 eV/Å and two steps have gained under 0.03 eV.", "check_against_measurements": {"summary": "This method failed its comparison with measurements on such contacts. Against published electron barriers of 13 contacts on GaN and AlN, it was 1.16 eV off (root mean square), though studies of n-type and p-type layers differ by more than that among themselves. Within one study, the difference between two contacts was 1.00 eV off, which is worse than the 0.42 eV of predicting none. AlGaN₂, BN, most compounds and interface energies are unchecked. That comparison came before the search was made to favour stoichiometric faces, and a rerun of most of its cases was still worse than predicting none. The calculated gaps of GaN and AlN are 3.15 and 5.61 eV, against a measured 3.43 (Liu et al., MRS Proceedings) and 6.02 (Physical Review B 82, 075208, 2010). So these values are this method's, and aren't known to be a real contact's.", "properties": {}}, "notes": ["every interface is clean and at 0 K; the search lets the outer 3 to 4 Å of each crystal mix, which for a reactive metal can take up most or all of the contact, as that may be only 11 Å thick", "the search is short and can miss the lowest arrangement, and the barriers have no image lowering or band bending", "the k-mesh is shifted to leave out the zone's centre, so states at a band's very edge aren't sampled; a negative barrier means that the Fermi level lies in the band, and its size is rough", "VASP supplied the band edges' small steps from the k-mesh to the true extrema, and the spin–orbit shift", "in choosing the cells, any more or less N than a stoichiometric face has was priced at whichever end of the semiconductor's range of chemical potentials favours it least"], "electron_barrier_eV": 3.17, "hole_barrier_eV": 2.61, "hse06_band_gap_eV": 5.78, "interface_energy_J_per_m2": 3.19, "interface_energy_with_no_reservoir_J_per_m2": 3.45, "values_are": "means over the cells", "cells_without_a_result": 0, "barrier_standard_error_eV": 0.23, "barrier_standard_error_is": "from the difference between a cell's two interfaces", "chemical_potentials_against_the_elements_eV": {"B": -1.32, "N": -1.32, "Zr": -0.52, "Ga": -0.78}, "cells": [{"contact_face": "(001)", "contact_strains_percent": [-1.4, -1.4], "area_angstrom2": 52.2, "formula": "B73Ga14N73Zr22", "electron_barrier_eV": 3.02, "hole_barrier_eV": 2.76, "interface_energy_J_per_m2": 3.15, "rough_electron_barriers_at_the_semiconductors_upper_and_lower_faces_from_the_field_in_its_middle_eV": [2.81, 3.23], "k_mesh": [4, 4, 1], "largest_force_eV_per_angstrom": 0.23, "relaxation_settled": true, "thickest_mixed_layer_angstrom": 0.0, "contact_atoms": 36, "contact_atoms_over_3.6_angstrom_from_the_semiconductors": 21, "structure_from_the_learned_potential": {"lattice_angstrom": [[5.11, 5.11, 0.0], [-5.11, 5.11, 0.0], [0.15, 3.199, 30.565]], "species": ["Zr", "Zr", "Ga", "Ga", "Ga", "Ga", "Zr", "Zr", "Zr", "Zr", "Ga", "Ga", "N", "N", "N", "N", "B", "B", "B", "B", "B", "B", "B", "B", "N", "N", "N", "N", "N", "N", "N", "N", "B", "B", "B", "B", "B", "B", "B", "B", "N", "N", "N", "N", "N", "N", "N", "N", "B", "B", "B", "B", "B", "B", "B", "B", "N", "N", "N", "N", "N", "N", "N", "N", "B", "B", "B", "B", "B", "B", "B", "B", "N", "N", "N", "N", "N", "N", "N", "N", "B", "B", "B", "B", "B", "B", "B", "B", "N", "N", "N", "N", "N", "N", "N", "N", "B", "B", "B", "B", "B", "B", "B", "B", "N", "N", "N", "N", "N", "N", "N", "N", "B", "B", "B", "B", "B", "B", "B", "B", "N", "N", "N", "N", "N", "N", "N", "N", "B", "B", "B", "B", "B", "B", "B", "B", "N", "N", "N", "N", "N", "N", "N", "N", "B", "B", "B", "B", "B", "B", "B", "B", "N", "N", "N", "N", "N", "B", "Zr", "Zr", "Zr", "Zr", "Ga", "Ga", "Zr", "Ga", "Ga", "Zr", "Zr", "Zr", "Zr", "Zr", "Ga", "Ga", "Ga", "Ga", "Zr", "Zr", "Zr", "Zr", "Zr", "Zr"], "cartesian_positions_angstrom": [[-3.782, 3.917, -11.666], [1.323, 3.755, -11.702], [-1.288, 2.576, -11.629], [3.819, 5.092, -11.626], [0.084, 6.389, -11.444], [-2.473, 6.395, -11.258], [2.024, 6.384, -9.519], [-0.113, 1.274, -9.462], [-0.864, 4.511, -9.434], [-0.859, 8.265, -9.434], [-3.484, 4.476, -8.899], [1.628, 3.196, -8.918], [3.712, 5.038, -8.169], [-1.391, 2.625, -8.164], [1.112, 5.025, -8.066], [1.111, 7.744, -8.055], [2.478, 5.075, -7.227], [2.483, 7.697, -7.227], [-2.132, 5.092, -7.212], [-2.136, 7.681, -7.213], [-0.221, 2.574, -7.209], [4.886, 5.092, -7.22], [-0.075, 5.104, -7.114], [-0.082, 7.668, -7.115], [-2.479, 6.387, -6.406], [-0.017, 1.273, -6.383], [-2.529, 3.85, -6.31], [2.514, 6.386, -6.322], [2.575, 3.813, -6.311], [-0.022, 8.98, -6.277], [-0.017, 3.797, -6.276], [-0.015, 6.388, -6.25], [-3.811, 6.386, -5.485], [1.286, 3.798, -5.42], [-3.822, 3.873, -5.421], [3.792, 6.386, -5.405], [1.269, 6.388, -5.39], [-1.279, 3.807, -5.367], [-1.258, 6.389, -5.371], [3.822, 3.854, -5.368], [1.283, 2.531, -4.541], [-3.826, 5.136, -4.536], [1.278, 5.092, -4.513], [1.279, 7.685, -4.513], [-1.285, 2.536, -4.503], [3.821, 5.124, -4.502], [-1.283, 5.101, -4.498], [-1.281, 7.672, -4.495], [5.114, 5.121, -3.614], [0.005, 2.546, -3.614], [-2.56, 2.557, -3.598], [-2.558, 5.11, -3.604], [2.549, 2.555, -3.605], [2.546, 5.11, -3.597], [0.002, 5.105, -3.601], [0.004, 7.67, -3.6], [0.0, 1.278, -2.71], [0.0, 3.832, -2.71], [-2.555, 3.832, -2.71], [-2.555, 6.387, -2.71], [2.555, 3.832, -2.71], [2.555, 6.387, -2.71], [0.0, 6.387, -2.71], [0.0, 8.942, -2.71], [-3.832, 3.832, -1.807], [1.278, 1.278, -1.807], [3.832, 6.387, -1.807], [-1.278, 3.832, -1.807], [-1.278, 6.387, -1.807], [3.832, 3.832, -1.807], [1.278, 3.832, -1.807], [1.278, 6.387, -1.807], [-3.832, 5.11, -0.903], [1.278, 2.555, -0.903], [-1.278, 2.555, -0.903], [-1.278, 5.11, -0.903], [-1.278, 7.665, -0.903], [3.832, 5.11, -0.903], [1.278, 5.11, -0.903], [1.278, 7.665, -0.903], [-2.555, 2.555, 0.0], [-2.555, 5.11, 0.0], [5.11, 5.11, 0.0], [0.0, 2.555, 0.0], [0.0, 5.11, 0.0], [0.0, 7.665, 0.0], [2.555, 2.555, 0.0], [2.555, 5.11, 0.0], [-2.555, 3.832, 0.903], [-2.555, 6.387, 0.903], [0.0, 1.278, 0.903], [0.0, 3.832, 0.903], [0.0, 6.387, 0.903], [0.0, 8.942, 0.903], [2.555, 3.832, 0.903], [2.555, 6.387, 0.903], [3.832, 6.387, 1.807], [-1.278, 3.832, 1.807], [-3.832, 3.832, 1.807], [1.278, 1.278, 1.807], [1.278, 3.832, 1.807], [1.278, 6.387, 1.807], [-1.278, 6.387, 1.807], [3.832, 3.832, 1.807], [-1.278, 2.555, 2.71], [-1.278, 5.11, 2.71], [-3.832, 5.11, 2.71], [1.278, 2.555, 2.71], [1.278, 5.11, 2.71], [1.278, 7.665, 2.71], [-1.278, 7.665, 2.71], [3.832, 5.11, 2.71], [5.107, 5.108, 3.598], [-0.005, 2.558, 3.601], [2.554, 7.674, 3.601], [-2.551, 5.11, 3.603], [2.557, 2.561, 3.602], [2.554, 5.106, 3.601], [0.003, 5.107, 3.604], [0.006, 7.671, 3.599], [2.554, 6.39, 4.503], [-0.006, 1.273, 4.504], [-2.546, 6.395, 4.504], [0.005, 6.394, 4.512], [-0.003, 3.829, 4.513], [0.005, 8.947, 4.513], [-2.552, 3.841, 4.518], [2.557, 3.827, 4.526], [1.294, 6.353, 5.374], [-1.277, 6.387, 5.382], [1.278, 1.289, 5.382], [3.821, 6.369, 5.393], [-3.831, 3.863, 5.408], [-1.267, 3.834, 5.414], [1.261, 3.817, 5.42], [-1.263, 8.944, 5.432], [1.281, 5.093, 6.311], [-3.821, 5.144, 6.31], [1.248, 2.53, 6.321], [-1.282, 2.572, 6.318], [1.289, 7.71, 6.327], [3.834, 5.116, 6.33], [-1.263, 5.108, 6.335], [-1.266, 7.655, 6.341], [0.029, 7.421, 7.046], [-2.546, 5.272, 7.152], [2.58, 7.575, 7.171], [-0.028, 2.261, 7.178], [0.013, 5.201, 7.197], [0.01, 0.237, 7.24], [2.562, 5.055, 7.26], [2.447, 2.515, 7.328], [2.581, 6.396, 8.082], [0.127, 6.448, 8.143], [2.464, 3.796, 8.143], [-2.592, 6.335, 8.173], [0.062, 9.684, 8.539], [1.4, 6.689, 8.991], [-1.11, 7.918, 9.397], [-0.82, 1.233, 9.444], [0.735, 4.292, 9.475], [-3.075, 4.602, 9.481], [-1.117, 3.225, 11.368], [-1.094, 5.749, 11.438], [1.45, 7.024, 11.422], [2.74, 4.48, 11.488], [0.19, 9.586, 11.638], [1.455, 1.93, 11.749], [-2.796, 4.439, 13.366], [0.666, 4.513, 13.35], [-1.139, 1.188, 13.35], [-1.055, 7.765, 13.372], [0.174, 9.593, 15.213], [-1.076, 5.741, 15.309], [-1.069, 3.212, 15.299], [2.776, 4.476, 15.228], [1.47, 7.023, 15.324], [1.473, 1.926, 15.217], [-2.912, 4.492, 17.114], [0.759, 4.458, 17.163], [-1.061, 1.092, 17.171], [-1.093, 7.867, 17.174]]}, "structure_relaxed_in_r2scan": {"lattice_angstrom": [[5.11, 5.11, 0.0], [-5.11, 5.11, 0.0], [0.114, 3.187, 30.554]], "species": ["Zr", "Zr", "Ga", "Ga", "Ga", "Ga", "Zr", "Zr", "Zr", "Zr", "Ga", "Ga", "N", "N", "N", "N", "B", "B", "B", "B", "B", "B", "B", "B", "N", "N", "N", "N", "N", "N", "N", "N", "B", "B", "B", "B", "B", "B", "B", "B", "N", "N", "N", "N", "N", "N", "N", "N", "B", "B", "B", "B", "B", "B", "B", "B", "N", "N", "N", "N", "N", "N", "N", "N", "B", "B", "B", "B", "B", "B", "B", "B", "N", "N", "N", "N", "N", "N", "N", "N", "B", "B", "B", "B", "B", "B", "B", "B", "N", "N", "N", "N", "N", "N", "N", "N", "B", "B", "B", "B", "B", "B", "B", "B", "N", "N", "N", "N", "N", "N", "N", "N", "B", "B", "B", "B", "B", "B", "B", "B", "N", "N", "N", "N", "N", "N", "N", "N", "B", "B", "B", "B", "B", "B", "B", "B", "N", "N", "N", "N", "N", "N", "N", "N", "B", "B", "B", "B", "B", "B", "B", "B", "N", "N", "N", "N", "N", "B", "Zr", "Zr", "Zr", "Zr", "Ga", "Ga", "Zr", "Ga", "Ga", "Zr", "Zr", "Zr", "Zr", "Zr", "Ga", "Ga", "Ga", "Ga", "Zr", "Zr", "Zr", "Zr", "Zr", "Zr"], "cartesian_positions_angstrom": [[-3.818, 3.92, -11.663], [1.293, 3.741, -11.64], [-1.349, 2.555, -11.636], [3.763, 5.101, -11.624], [0.033, 6.384, -11.46], [-2.506, 6.39, -11.326], [2.032, 6.385, -9.53], [-0.091, 1.277, -9.514], [-0.933, 4.501, -9.427], [-0.934, 8.27, -9.429], [-3.558, 4.433, -8.862], [1.551, 3.228, -8.855], [3.742, 5.04, -8.161], [-1.369, 2.623, -8.163], [1.108, 5.033, -8.08], [1.106, 7.74, -8.082], [2.501, 5.087, -7.237], [2.501, 7.686, -7.238], [-2.231, 5.087, -7.222], [-2.232, 7.687, -7.22], [-0.167, 2.576, -7.24], [4.942, 5.087, -7.239], [-0.058, 5.11, -7.125], [-0.06, 7.664, -7.125], [-2.495, 6.387, -6.405], [-0.01, 1.277, -6.378], [-2.535, 3.841, -6.312], [2.517, 6.386, -6.33], [2.576, 3.823, -6.309], [-0.014, 8.969, -6.291], [-0.015, 3.804, -6.29], [-0.016, 6.387, -6.262], [-3.818, 6.384, -5.489], [1.285, 3.796, -5.424], [-3.825, 3.868, -5.424], [3.808, 6.39, -5.431], [1.274, 6.388, -5.401], [-1.281, 3.811, -5.388], [-1.27, 6.387, -5.388], [3.83, 3.855, -5.388], [1.281, 2.531, -4.532], [-3.829, 5.13, -4.529], [1.282, 5.096, -4.517], [1.28, 7.679, -4.514], [-1.282, 2.542, -4.508], [3.826, 5.126, -4.51], [-1.278, 5.105, -4.499], [-1.281, 7.67, -4.5], [5.109, 5.12, -3.617], [0.002, 2.545, -3.617], [-2.56, 2.554, -3.61], [-2.556, 5.114, -3.614], [2.552, 2.551, -3.614], [2.55, 5.111, -3.609], [0.006, 5.106, -3.61], [0.003, 7.668, -3.61], [0.0, 1.278, -2.71], [0.0, 3.832, -2.71], [-2.555, 3.832, -2.71], [-2.555, 6.387, -2.71], [2.555, 3.832, -2.71], [2.555, 6.387, -2.71], [0.0, 6.387, -2.71], [0.0, 8.942, -2.71], [-3.832, 3.832, -1.807], [1.278, 1.278, -1.807], [3.832, 6.387, -1.807], [-1.278, 3.832, -1.807], [-1.278, 6.387, -1.807], [3.832, 3.832, -1.807], [1.278, 3.832, -1.807], [1.278, 6.387, -1.807], [-3.832, 5.11, -0.903], [1.278, 2.555, -0.903], [-1.278, 2.555, -0.903], [-1.278, 5.11, -0.903], [-1.278, 7.665, -0.903], [3.832, 5.11, -0.903], [1.278, 5.11, -0.903], [1.278, 7.665, -0.903], [-2.555, 2.555, 0.0], [-2.555, 5.11, 0.0], [5.11, 5.11, 0.0], [0.0, 2.555, 0.0], [0.0, 5.11, 0.0], [0.0, 7.665, 0.0], [2.555, 2.555, 0.0], [2.555, 5.11, 0.0], [-2.555, 3.832, 0.903], [-2.555, 6.387, 0.903], [0.0, 1.278, 0.903], [0.0, 3.832, 0.903], [0.0, 6.387, 0.903], [0.0, 8.942, 0.903], [2.555, 3.832, 0.903], [2.555, 6.387, 0.903], [3.832, 6.387, 1.807], [-1.278, 3.832, 1.807], [-3.832, 3.832, 1.807], [1.278, 1.278, 1.807], [1.278, 3.832, 1.807], [1.278, 6.387, 1.807], [-1.278, 6.387, 1.807], [3.832, 3.832, 1.807], [-1.278, 2.555, 2.71], [-1.278, 5.11, 2.71], [-3.832, 5.11, 2.71], [1.278, 2.555, 2.71], [1.278, 5.11, 2.71], [1.278, 7.665, 2.71], [-1.278, 7.665, 2.71], [3.832, 5.11, 2.71], [5.106, 5.114, 3.614], [-0.001, 2.554, 3.61], [2.557, 7.666, 3.609], [-2.56, 5.11, 3.61], [2.555, 2.554, 3.614], [2.562, 5.103, 3.614], [0.002, 5.103, 3.605], [-0.001, 7.665, 3.606], [2.565, 6.388, 4.519], [-0.009, 1.281, 4.522], [-2.564, 6.392, 4.519], [0.004, 6.386, 4.503], [0.005, 3.829, 4.504], [-0.007, 8.941, 4.514], [-2.559, 3.835, 4.509], [2.564, 3.822, 4.525], [1.296, 6.362, 5.389], [-1.288, 6.368, 5.399], [1.252, 1.286, 5.432], [3.842, 6.398, 5.44], [-3.844, 3.844, 5.4], [-1.274, 3.837, 5.4], [1.286, 3.818, 5.421], [-1.271, 8.923, 5.435], [1.292, 5.102, 6.283], [-3.846, 5.112, 6.323], [1.237, 2.548, 6.345], [-1.269, 2.606, 6.332], [1.282, 7.695, 6.316], [3.843, 5.099, 6.343], [-1.276, 5.104, 6.299], [-1.266, 7.632, 6.354], [0.038, 7.37, 7.05], [-2.542, 5.125, 7.194], [2.585, 7.71, 7.201], [-0.033, 2.762, 7.281], [0.008, 5.055, 7.144], [0.005, -0.086, 7.18], [2.558, 5.082, 7.264], [2.43, 2.496, 7.337], [2.599, 6.448, 8.059], [0.134, 6.38, 8.152], [2.447, 3.804, 8.151], [-2.603, 6.288, 8.196], [0.034, 9.62, 8.497], [1.424, 6.649, 8.988], [-1.151, 7.861, 9.384], [-0.889, 1.221, 9.512], [0.647, 4.228, 9.394], [-3.102, 4.596, 9.524], [-1.189, 3.213, 11.391], [-1.162, 5.733, 11.449], [1.377, 7.002, 11.44], [2.678, 4.448, 11.459], [0.08, 9.561, 11.606], [1.386, 1.905, 11.667], [-2.927, 4.448, 13.36], [0.633, 4.479, 13.349], [-1.218, 1.19, 13.325], [-1.181, 7.728, 13.383], [0.085, 9.576, 15.184], [-1.165, 5.718, 15.29], [-1.158, 3.2, 15.276], [2.695, 4.461, 15.226], [1.395, 7.001, 15.235], [1.383, 1.911, 15.253], [-3.033, 4.447, 17.081], [0.692, 4.468, 17.136], [-1.173, 1.096, 17.137], [-1.152, 7.832, 17.127]]}}, {"contact_face": "(100)", "contact_strains_percent": [-1.4, -2.5], "area_angstrom2": 52.2, "formula": "B69Ga16N70Zr27", "electron_barrier_eV": 3.32, "hole_barrier_eV": 2.47, "interface_energy_J_per_m2": 3.23, "rough_electron_barriers_at_the_semiconductors_upper_and_lower_faces_from_the_field_in_its_middle_eV": [2.9, 3.73], "k_mesh": [4, 4, 1], "largest_force_eV_per_angstrom": 0.243, "relaxation_settled": true, "thickest_mixed_layer_angstrom": 0.6, "contact_atoms": 43, "contact_atoms_over_3.6_angstrom_from_the_semiconductors": 30, "structure_from_the_learned_potential": {"lattice_angstrom": [[5.11, 5.11, 0.0], [-5.11, 5.11, 0.0], [-3.484, -0.275, 32.788]], "species": ["Zr", "Zr", "Ga", "Ga", "Zr", "Zr", "N", "Zr", "B", "B", "B", "B", "N", "N", "N", "N", "N", "N", "N", "N", "B", "B", "B", "B", "B", "B", "B", "B", "N", "N", "N", "N", "N", "N", "N", "N", "B", "B", "B", "B", "B", "B", "B", "B", "N", "N", "N", "N", "N", "N", "N", "N", "B", "B", "B", "B", "B", "B", "B", "B", "N", "N", "N", "N", "N", "N", "N", "N", "B", "B", "B", "B", "B", "B", "B", "B", "N", "N", "N", "N", "N", "N", "N", "N", "B", "B", "B", "B", "B", "B", "B", "B", "N", "N", "N", "N", "N", "N", "N", "N", "B", "B", "B", "B", "B", "B", "B", "B", "N", "N", "N", "N", "N", "N", "N", "N", "B", "B", "B", "B", "B", "B", "B", "B", "N", "N", "N", "N", "N", "N", "N", "N", "B", "B", "B", "B", "B", "B", "B", "B", "N", "N", "N", "N", "N", "B", "Zr", "Zr", "Zr", "Zr", "Ga", "Ga", "Zr", "Zr", "Ga", "Ga", "Zr", "Zr", "Zr", "Zr", "Ga", "Ga", "Zr", "Zr", "Ga", "Ga", "Zr", "Zr", "Zr", "Zr", "Ga", "Ga", "Zr", "Zr", "Ga", "Ga", "Zr", "Zr", "Zr", "Zr", "Ga", "Ga"], "cartesian_positions_angstrom": [[-0.214, 3.516, -9.81], [-2.526, 5.653, -9.761], [-0.526, 7.506, -9.147], [1.99, 5.04, -9.097], [4.92, 5.081, -8.199], [2.362, 7.79, -8.168], [-1.3, 4.882, -8.159], [1.432, 2.551, -7.525], [-2.506, 5.088, -7.191], [-0.192, 5.038, -7.17], [0.018, 7.668, -7.118], [2.538, 5.154, -7.054], [-0.005, 6.354, -6.375], [0.051, 1.253, -6.379], [2.552, 6.399, -6.315], [-2.584, 3.868, -6.304], [-0.015, 8.877, -6.308], [0.044, 3.895, -6.288], [-2.552, 6.328, -6.285], [2.542, 3.915, -6.261], [-1.225, 1.308, -5.488], [-1.283, 3.818, -5.437], [-3.833, 3.828, -5.428], [1.301, 6.388, -5.404], [-3.854, 6.337, -5.419], [-1.276, 8.937, -5.416], [-1.311, 6.389, -5.408], [1.264, 3.884, -5.359], [-1.272, 2.562, -4.524], [3.849, 5.118, -4.523], [1.278, 7.66, -4.514], [-1.288, 7.658, -4.512], [-1.274, 5.11, -4.509], [1.279, 2.552, -4.5], [-3.85, 5.088, -4.497], [1.278, 5.136, -4.476], [5.102, 5.107, -3.608], [-0.0, 2.557, -3.605], [-2.553, 2.551, -3.61], [-2.558, 5.1, -3.61], [2.555, 2.554, -3.601], [2.574, 5.122, -3.608], [-0.005, 5.114, -3.599], [-0.002, 7.665, -3.61], [0.0, 1.278, -2.71], [0.0, 3.832, -2.71], [-2.555, 3.832, -2.71], [-2.555, 6.387, -2.71], [2.555, 3.832, -2.71], [2.555, 6.387, -2.71], [0.0, 6.387, -2.71], [0.0, 8.942, -2.71], [-3.832, 3.832, -1.807], [1.278, 1.278, -1.807], [3.832, 6.387, -1.807], [-1.278, 3.832, -1.807], [-1.278, 6.387, -1.807], [3.832, 3.832, -1.807], [1.278, 3.832, -1.807], [1.278, 6.387, -1.807], [-3.832, 5.11, -0.903], [1.278, 2.555, -0.903], [-1.278, 2.555, -0.903], [-1.278, 5.11, -0.903], [-1.278, 7.665, -0.903], [3.832, 5.11, -0.903], [1.278, 5.11, -0.903], [1.278, 7.665, -0.903], [-2.555, 2.555, 0.0], [-2.555, 5.11, 0.0], [5.11, 5.11, 0.0], [0.0, 2.555, 0.0], [0.0, 5.11, 0.0], [0.0, 7.665, 0.0], [2.555, 2.555, 0.0], [2.555, 5.11, 0.0], [-2.555, 3.832, 0.903], [-2.555, 6.387, 0.903], [0.0, 1.278, 0.903], [0.0, 3.832, 0.903], [0.0, 6.387, 0.903], [0.0, 8.942, 0.903], [2.555, 3.832, 0.903], [2.555, 6.387, 0.903], [3.832, 6.387, 1.807], [-1.278, 3.832, 1.807], [-3.832, 3.832, 1.807], [1.278, 1.278, 1.807], [1.278, 3.832, 1.807], [1.278, 6.387, 1.807], [-1.278, 6.387, 1.807], [3.832, 3.832, 1.807], [-1.278, 2.555, 2.71], [-1.278, 5.11, 2.71], [-3.832, 5.11, 2.71], [1.278, 2.555, 2.71], [1.278, 5.11, 2.71], [1.278, 7.665, 2.71], [-1.278, 7.665, 2.71], [3.832, 5.11, 2.71], [5.112, 5.111, 3.609], [-0.002, 2.544, 3.606], [2.556, 7.658, 3.604], [-2.554, 5.117, 3.607], [2.553, 2.56, 3.607], [2.557, 5.115, 3.607], [-0.0, 5.119, 3.6], [0.005, 7.663, 3.604], [-2.56, 6.401, 4.509], [-0.002, 3.835, 4.5], [0.0, 1.265, 4.515], [-2.558, 3.827, 4.512], [0.003, 6.395, 4.512], [2.552, 6.378, 4.52], [0.002, 8.939, 4.517], [2.552, 3.842, 4.522], [-1.271, 3.827, 5.376], [-1.285, 6.41, 5.384], [3.834, 6.381, 5.411], [1.254, 3.842, 5.397], [-1.264, 8.959, 5.405], [-3.836, 6.385, 5.41], [1.278, 8.94, 5.404], [1.282, 6.37, 5.421], [-1.304, 5.146, 6.254], [-1.256, 2.525, 6.28], [-1.27, 7.673, 6.31], [-3.836, 5.12, 6.33], [1.243, 5.099, 6.346], [1.317, 7.65, 6.332], [1.262, 2.546, 6.331], [3.822, 5.126, 6.349], [2.543, 2.788, 7.053], [-2.547, 4.919, 7.103], [-2.486, 2.729, 7.122], [2.543, 4.929, 7.164], [-0.127, 5.14, 7.246], [0.096, 7.668, 7.281], [-0.032, 2.54, 7.315], [5.094, 5.126, 7.325], [2.509, 3.757, 8.101], [-0.054, 6.388, 8.105], [-0.365, 3.852, 8.142], [0.113, 8.95, 8.134], [-0.001, 1.276, 8.215], [-2.015, 3.882, 8.299], [-1.188, 7.756, 9.408], [1.25, 5.074, 9.364], [-3.974, 4.948, 9.711], [-1.137, 2.326, 9.814], [1.14, 7.327, 10.966], [3.544, 4.844, 10.989], [1.771, 2.812, 11.83], [-0.945, 5.532, 11.83], [-2.671, 3.52, 12.574], [-0.2, 1.046, 12.54], [2.071, 5.814, 13.134], [-0.42, 8.407, 13.024], [-0.392, 3.325, 14.172], [-2.987, 5.842, 14.176], [-0.201, 6.145, 14.609], [2.423, 3.529, 14.608], [1.727, 8.089, 15.469], [4.363, 5.452, 15.458], [-1.414, 4.855, 16.402], [1.129, 2.307, 16.397], [1.425, 5.147, 16.759], [-1.175, 7.661, 16.84], [-1.179, 2.547, 17.884], [-3.686, 5.145, 17.937], [1.132, 7.428, 18.308], [3.706, 4.862, 18.307], [-0.674, 5.392, 19.246], [1.688, 3.021, 19.22], [-2.727, 3.557, 20.111], [-0.167, 0.987, 20.117], [2.178, 5.91, 20.538], [-0.428, 8.393, 20.532], [-0.466, 3.23, 21.624], [-2.882, 5.906, 21.433], [-0.061, 6.098, 22.154], [2.371, 3.573, 22.055]]}, "structure_relaxed_in_r2scan": {"lattice_angstrom": [[5.11, 5.11, 0.0], [-5.11, 5.11, 0.0], [-3.792, -0.323, 32.744]], "species": ["Zr", "Zr", "Ga", "Ga", "Zr", "Zr", "N", "Zr", "B", "B", "B", "B", "N", "N", "N", "N", "N", "N", "N", "N", "B", "B", "B", "B", "B", "B", "B", "B", "N", "N", "N", "N", "N", "N", "N", "N", "B", "B", "B", "B", "B", "B", "B", "B", "N", "N", "N", "N", "N", "N", "N", "N", "B", "B", "B", "B", "B", "B", "B", "B", "N", "N", "N", "N", "N", "N", "N", "N", "B", "B", "B", "B", "B", "B", "B", "B", "N", "N", "N", "N", "N", "N", "N", "N", "B", "B", "B", "B", "B", "B", "B", "B", "N", "N", "N", "N", "N", "N", "N", "N", "B", "B", "B", "B", "B", "B", "B", "B", "N", "N", "N", "N", "N", "N", "N", "N", "B", "B", "B", "B", "B", "B", "B", "B", "N", "N", "N", "N", "N", "N", "N", "N", "B", "B", "B", "B", "B", "B", "B", "B", "N", "N", "N", "N", "N", "B", "Zr", "Zr", "Zr", "Zr", "Ga", "Ga", "Zr", "Zr", "Ga", "Ga", "Zr", "Zr", "Zr", "Zr", "Ga", "Ga", "Zr", "Zr", "Ga", "Ga", "Zr", "Zr", "Zr", "Zr", "Ga", "Ga", "Zr", "Zr", "Ga", "Ga", "Zr", "Zr", "Zr", "Zr", "Ga", "Ga"], "cartesian_positions_angstrom": [[-0.001, 3.748, -9.86], [-2.37, 5.758, -9.746], [-0.048, 7.347, -9.194], [2.213, 5.121, -9.111], [5.045, 4.942, -8.192], [2.714, 7.795, -8.09], [-1.234, 4.87, -8.159], [1.39, 2.582, -7.518], [-2.504, 5.126, -7.197], [-0.129, 5.02, -7.158], [0.057, 7.648, -7.131], [2.607, 5.142, -7.071], [0.01, 6.355, -6.394], [0.044, 1.264, -6.406], [2.554, 6.383, -6.322], [-2.559, 3.882, -6.304], [0.006, 8.847, -6.324], [0.046, 3.878, -6.276], [-2.525, 6.342, -6.308], [2.56, 3.904, -6.273], [-1.215, 1.296, -5.494], [-1.265, 3.816, -5.422], [-3.816, 3.823, -5.427], [1.313, 6.391, -5.415], [-3.838, 6.334, -5.436], [-1.261, 8.931, -5.421], [-1.293, 6.39, -5.415], [1.284, 3.883, -5.355], [-1.262, 2.548, -4.532], [3.853, 5.114, -4.531], [1.284, 7.655, -4.519], [-1.275, 7.658, -4.516], [-1.267, 5.113, -4.507], [1.285, 2.554, -4.514], [-3.841, 5.095, -4.506], [1.286, 5.136, -4.482], [5.108, 5.108, -3.621], [0.008, 2.552, -3.622], [-2.54, 2.549, -3.626], [-2.551, 5.106, -3.616], [2.557, 2.55, -3.615], [2.577, 5.121, -3.614], [0.005, 5.118, -3.604], [0.007, 7.664, -3.615], [0.0, 1.278, -2.71], [0.0, 3.832, -2.71], [-2.555, 3.832, -2.71], [-2.555, 6.387, -2.71], [2.555, 3.832, -2.71], [2.555, 6.387, -2.71], [0.0, 6.387, -2.71], [0.0, 8.942, -2.71], [-3.832, 3.832, -1.807], [1.278, 1.278, -1.807], [3.832, 6.387, -1.807], [-1.278, 3.832, -1.807], [-1.278, 6.387, -1.807], [3.832, 3.832, -1.807], [1.278, 3.832, -1.807], [1.278, 6.387, -1.807], [-3.832, 5.11, -0.903], [1.278, 2.555, -0.903], [-1.278, 2.555, -0.903], [-1.278, 5.11, -0.903], [-1.278, 7.665, -0.903], [3.832, 5.11, -0.903], [1.278, 5.11, -0.903], [1.278, 7.665, -0.903], [-2.555, 2.555, 0.0], [-2.555, 5.11, 0.0], [5.11, 5.11, 0.0], [0.0, 2.555, 0.0], [0.0, 5.11, 0.0], [0.0, 7.665, 0.0], [2.555, 2.555, 0.0], [2.555, 5.11, 0.0], [-2.555, 3.832, 0.903], [-2.555, 6.387, 0.903], [0.0, 1.278, 0.903], [0.0, 3.832, 0.903], [0.0, 6.387, 0.903], [0.0, 8.942, 0.903], [2.555, 3.832, 0.903], [2.555, 6.387, 0.903], [3.832, 6.387, 1.807], [-1.278, 3.832, 1.807], [-3.832, 3.832, 1.807], [1.278, 1.278, 1.807], [1.278, 3.832, 1.807], [1.278, 6.387, 1.807], [-1.278, 6.387, 1.807], [3.832, 3.832, 1.807], [-1.278, 2.555, 2.71], [-1.278, 5.11, 2.71], [-3.832, 5.11, 2.71], [1.278, 2.555, 2.71], [1.278, 5.11, 2.71], [1.278, 7.665, 2.71], [-1.278, 7.665, 2.71], [3.832, 5.11, 2.71], [5.112, 5.114, 3.611], [0.0, 2.551, 3.607], [2.553, 7.663, 3.609], [-2.557, 5.114, 3.608], [2.552, 2.55, 3.607], [2.554, 5.11, 3.611], [0.003, 5.119, 3.606], [0.003, 7.664, 3.611], [-2.565, 6.395, 4.514], [0.005, 3.834, 4.5], [-0.001, 1.271, 4.522], [-2.554, 3.831, 4.512], [0.005, 6.396, 4.526], [2.554, 6.38, 4.515], [0.002, 8.944, 4.516], [2.552, 3.83, 4.513], [-1.261, 3.827, 5.384], [-1.29, 6.41, 5.403], [3.826, 6.379, 5.428], [1.258, 3.836, 5.403], [-1.265, 8.95, 5.412], [-3.836, 6.38, 5.434], [1.275, 8.945, 5.416], [1.292, 6.381, 5.438], [-1.303, 5.139, 6.261], [-1.258, 2.532, 6.295], [-1.265, 7.676, 6.326], [-3.833, 5.11, 6.338], [1.245, 5.093, 6.334], [1.335, 7.664, 6.346], [1.265, 2.554, 6.339], [3.824, 5.108, 6.353], [2.543, 2.774, 7.075], [-2.547, 4.908, 7.117], [-2.481, 2.739, 7.154], [2.544, 4.943, 7.156], [-0.122, 5.154, 7.234], [0.111, 7.668, 7.295], [-0.024, 2.527, 7.308], [5.101, 5.122, 7.334], [2.507, 3.771, 8.132], [-0.023, 6.38, 8.122], [-0.346, 3.844, 8.14], [0.122, 8.954, 8.159], [0.012, 1.275, 8.218], [-1.987, 3.903, 8.334], [-1.214, 7.784, 9.39], [1.194, 4.996, 9.349], [-3.922, 4.959, 9.694], [-1.098, 2.298, 9.816], [1.171, 7.32, 10.922], [3.514, 4.861, 10.987], [1.732, 2.841, 11.823], [-0.941, 5.486, 11.791], [-2.687, 3.485, 12.569], [-0.265, 1.063, 12.548], [2.024, 5.806, 13.105], [-0.422, 8.395, 12.988], [-0.414, 3.338, 14.205], [-3.049, 5.808, 14.122], [-0.248, 6.149, 14.559], [2.413, 3.513, 14.557], [1.756, 8.042, 15.418], [4.306, 5.49, 15.412], [-1.461, 4.894, 16.365], [1.156, 2.281, 16.355], [1.376, 5.117, 16.726], [-1.154, 7.702, 16.793], [-1.153, 2.58, 17.81], [-3.734, 5.117, 17.892], [1.152, 7.411, 18.24], [3.659, 4.89, 18.259], [-0.71, 5.433, 19.194], [1.714, 2.957, 19.168], [-2.717, 3.518, 20.054], [-0.22, 1.0, 20.076], [2.113, 5.883, 20.465], [-0.454, 8.369, 20.438], [-0.47, 3.253, 21.613], [-2.878, 5.886, 21.32], [-0.074, 6.119, 22.11], [2.344, 3.562, 22.006]]}}], "notes_on_the_results": {"notes": ["the search could add or remove atoms at the chemical potentials given, as if from a reservoir, and the interface energy includes what that gained; had the two crystals been their only source, with pure elements left over, the same cells would give 3.45 J/m², or less if those elements reacted in turn"]}, "run_times": ["structure search with the learned potential PET-MAD, 2 runs (182 atoms): 786 to 935 s each on 16 vCPUs (AMD EPYC, Intel Xeon).", "r²SCAN relaxation in our DFT code, 2 runs (182 atoms): 261 to 340 s each on 16 vCPUs (AMD EPYC).", "r²SCAN single point in our DFT code (182 atoms): 526 s on 16 vCPUs (AMD EPYC).", "r²SCAN single point in our DFT code (182 atoms): 141 s on 16 vCPUs (AMD EPYC)."]}